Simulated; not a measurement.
{"series": "On fluorinated α-Al₂O₃(0001), with 10.2 F per nm², one Al atom takes one H after another", "what_changes": "their number", "about": "These values are gathered from the members' own records, and the series may have further members that aren't given here. A pair of members is compared in the methods that have both. The methods disagree on it if two put it in opposite orders, each by more than any stated margin, and it's otherwise too close to tell if one is within that margin. Signs are counted likewise. A percentage is null where the mean size is within the margin. Agreement between methods doesn't show that they're right.", "quantities": [{"quantity": "the energy to take up the last ligand from its acid, in eV", "methods_and_checks": ["A model of a step in thermal atomic layer etching. Materials and reagents are varied systematically, so this pair needn't be a known or workable etch. Each value is the energy of its equation's right side less the left, so a large positive one is a very unfavourable step. What isn't in square brackets is a gas. Each gas is the one written molecule, though some would condense or form dimers, as those of Al and Ga do strongly. Plane-wave PAW DFT, with no zero-point terms. Learned potentials proposed the structures, r²SCAN+rVV10 converged them, and any other method is a single point on those. RPBE has no dispersion term, so can put a state that dispersion binds, as it does a large adsorbed molecule, far too high. This sort missed our check against the temperatures at which chlorosilanes and TiCl₄ begin to etch fluoride powders, which tests only an order. Over 17 cases, the energy of an atom's whole removal from one flat face in r²SCAN+rVV10 put 28 of 38 like pairs (74%) in the measured order, where the mark was 75% and chance gives 50%. Those cases rest on seven slabs, and no other ligand or sort of surface was tested. With two or more ligands on the atom, one search alone can miss a far lower form. "], "members": [{"member": "1", "note": "[surface] + H₂ → [Al with 1 H] + HF. It starts from a rebuilt surface, 0.97 eV below the prepared one in r²SCAN+rVV10, in which the Al atom has moved 5.5 Å and has 3 F and 3 O as neighbours. With 1 H, 1 of the surface's own F has gone to a new site, and that state's energy includes this, on which the methods can differ much. By a learned potential, the surface with 1 H on its Al atom and 1 F fewer is metastable by about 0.2 eV. Its own record lists a doubt.", "r²SCAN+rVV10": 2.16, "HSE06-D3(BJ)": 1.86, "rev-vdW-DF2": 1.92, "RPBE": 1.54, "ωB97M-V": 2.04}, {"member": "2", "note": "[Al with 1 H] + H₂ → [Al with 2 H] + HF. It starts from a rebuilt surface, 0.97 eV below the prepared one in r²SCAN+rVV10, in which the Al atom has moved 5.5 Å and has 3 F and 3 O as neighbours. With 1 H, 1 of the surface's own F has gone to a new site, and that state's energy includes this, on which the methods can differ much. With 2 H, a ligand is mainly bonded to a neighbouring Al atom. By a learned potential, the surface with 2 H on its Al atom and 2 F fewer is metastable by about 0.6 eV. Its own record lists a doubt.", "r²SCAN+rVV10": 2.33, "HSE06-D3(BJ)": 2.17, "rev-vdW-DF2": 2.24, "RPBE": 2.2, "ωB97M-V": 2.3}, {"member": "3", "note": "One of its states wasn't found as a sound minimum, though it may have one."}], "agreement": {"margin": 0.03, "all methods but RPBE": {"on_each_member's_sign": {"agree": 2, "disagree": 0}, "on_each_pair's_order": {"agree": 1, "disagree": 0}}, "all methods": {"on_each_member's_sign": {"agree": 2, "disagree": 0}, "on_each_pair's_order": {"agree": 1, "disagree": 0}}, "HSE06-D3(BJ) against r²SCAN+rVV10": {"on_each_member's_sign": {"agree": 2, "disagree": 0}, "on_each_pair's_order": {"agree": 1, "disagree": 0}, "mean_difference": -0.23, "mean_absolute_difference_as_percent_of_the_mean_size": 10.2, "mean_absolute_difference_in_changes_between_members_as_percent_of_their_mean_size": 82.4}, "rev-vdW-DF2 against r²SCAN+rVV10": {"on_each_member's_sign": {"agree": 2, "disagree": 0}, "on_each_pair's_order": {"agree": 1, "disagree": 0}, "mean_difference": -0.165, "mean_absolute_difference_as_percent_of_the_mean_size": 7.3, "mean_absolute_difference_in_changes_between_members_as_percent_of_their_mean_size": 88.2}, "ωB97M-V against r²SCAN+rVV10": {"on_each_member's_sign": {"agree": 2, "disagree": 0}, "on_each_pair's_order": {"agree": 1, "disagree": 0}, "mean_difference": -0.075, "mean_absolute_difference_as_percent_of_the_mean_size": 3.3, "mean_absolute_difference_in_changes_between_members_as_percent_of_their_mean_size": 52.9}, "RPBE against r²SCAN+rVV10": {"on_each_member's_sign": {"agree": 2, "disagree": 0}, "on_each_pair's_order": {"agree": 1, "disagree": 0}, "mean_difference": -0.375, "mean_absolute_difference_as_percent_of_the_mean_size": 16.7, "mean_absolute_difference_in_changes_between_members_as_percent_of_their_mean_size": 288.2}}}, {"quantity": "the energy for the atom to leave with its ligands, in eV", "methods_and_checks": ["A model of a step in thermal atomic layer etching. Materials and reagents are varied systematically, so this pair needn't be a known or workable etch. Each value is the energy of its equation's right side less the left, so a large positive one is a very unfavourable step. What isn't in square brackets is a gas. Each gas is the one written molecule, though some would condense or form dimers, as those of Al and Ga do strongly. Plane-wave PAW DFT, with no zero-point terms. Learned potentials proposed the structures, r²SCAN+rVV10 converged them, and any other method is a single point on those. RPBE has no dispersion term, so can put a state that dispersion binds, as it does a large adsorbed molecule, far too high. This sort missed our check against the temperatures at which chlorosilanes and TiCl₄ begin to etch fluoride powders, which tests only an order. Over 17 cases, the energy of an atom's whole removal from one flat face in r²SCAN+rVV10 put 28 of 38 like pairs (74%) in the measured order, where the mark was 75% and chance gives 50%. Those cases rest on seven slabs, and no other ligand or sort of surface was tested. With two or more ligands on the atom, one search alone can miss a far lower form. "], "members": [{"member": "1", "note": "[Al with 1 H] → [vacancy] + AlHF₂. It starts from a rebuilt surface, 0.97 eV below the prepared one in r²SCAN+rVV10, in which the Al atom has moved 5.5 Å and has 3 F and 3 O as neighbours. With 1 H, 1 of the surface's own F has gone to a new site, and that state's energy includes this, on which the methods can differ much. By a learned potential, the surface with 1 H on its Al atom and 1 F fewer is metastable by about 0.2 eV. Its own record lists a doubt.", "r²SCAN+rVV10": 3.92, "HSE06-D3(BJ)": 3.87, "rev-vdW-DF2": 3.48, "RPBE": 2.75, "ωB97M-V": 3.77}, {"member": "2", "note": "[Al with 2 H] → [vacancy] + AlH₂F. It starts from a rebuilt surface, 0.97 eV below the prepared one in r²SCAN+rVV10, in which the Al atom has moved 5.5 Å and has 3 F and 3 O as neighbours. With 2 H, a ligand is mainly bonded to a neighbouring Al atom. By a learned potential, the surface with 2 H on its Al atom and 2 F fewer is metastable by about 0.6 eV. Its own record lists a doubt.", "r²SCAN+rVV10": 3.43, "HSE06-D3(BJ)": 3.36, "rev-vdW-DF2": 3.01, "RPBE": 2.21, "ωB97M-V": 3.22}, {"member": "3", "note": "One of its states wasn't found as a sound minimum, though it may have one."}], "agreement": {"margin": 0.03, "all methods but RPBE": {"on_each_member's_sign": {"agree": 2, "disagree": 0}, "on_each_pair's_order": {"agree": 1, "disagree": 0}}, "all methods": {"on_each_member's_sign": {"agree": 2, "disagree": 0}, "on_each_pair's_order": {"agree": 1, "disagree": 0}}, "HSE06-D3(BJ) against r²SCAN+rVV10": {"on_each_member's_sign": {"agree": 2, "disagree": 0}, "on_each_pair's_order": {"agree": 1, "disagree": 0}, "mean_difference": -0.06, "mean_absolute_difference_as_percent_of_the_mean_size": 1.6, "mean_absolute_difference_in_changes_between_members_as_percent_of_their_mean_size": 4.1}, "rev-vdW-DF2 against r²SCAN+rVV10": {"on_each_member's_sign": {"agree": 2, "disagree": 0}, "on_each_pair's_order": {"agree": 1, "disagree": 0}, "mean_difference": -0.43, "mean_absolute_difference_as_percent_of_the_mean_size": 11.7, "mean_absolute_difference_in_changes_between_members_as_percent_of_their_mean_size": 4.1}, "ωB97M-V against r²SCAN+rVV10": {"on_each_member's_sign": {"agree": 2, "disagree": 0}, "on_each_pair's_order": {"agree": 1, "disagree": 0}, "mean_difference": -0.18, "mean_absolute_difference_as_percent_of_the_mean_size": 4.9, "mean_absolute_difference_in_changes_between_members_as_percent_of_their_mean_size": 12.2}, "RPBE against r²SCAN+rVV10": {"on_each_member's_sign": {"agree": 2, "disagree": 0}, "on_each_pair's_order": {"agree": 1, "disagree": 0}, "mean_difference": -1.2, "mean_absolute_difference_as_percent_of_the_mean_size": 32.5, "mean_absolute_difference_in_changes_between_members_as_percent_of_their_mean_size": 10.2}}}, {"quantity": "the energy of the whole removal from this site, in eV", "methods_and_checks": ["A model of a step in thermal atomic layer etching. Materials and reagents are varied systematically, so this pair needn't be a known or workable etch. Each value is the energy of its equation's right side less the left, so a large positive one is a very unfavourable step. What isn't in square brackets is a gas. Each gas is the one written molecule, though some would condense or form dimers, as those of Al and Ga do strongly. Plane-wave PAW DFT, with no zero-point terms. Learned potentials proposed the structures, r²SCAN+rVV10 converged them, and any other method is a single point on those. RPBE has no dispersion term, so can put a state that dispersion binds, as it does a large adsorbed molecule, far too high. This sort missed our check against the temperatures at which chlorosilanes and TiCl₄ begin to etch fluoride powders, which tests only an order. Over 17 cases, the energy of an atom's whole removal from one flat face in r²SCAN+rVV10 put 28 of 38 like pairs (74%) in the measured order, where the mark was 75% and chance gives 50%. Those cases rest on seven slabs, and no other ligand or sort of surface was tested. With two or more ligands on the atom, one search alone can miss a far lower form. "], "members": [{"member": "1", "note": "[surface] + H₂ → [vacancy] + AlHF₂ + HF. It starts from a rebuilt surface, 0.97 eV below the prepared one in r²SCAN+rVV10, in which the Al atom has moved 5.5 Å and has 3 F and 3 O as neighbours. Its own record lists a doubt.", "r²SCAN+rVV10": 6.08, "HSE06-D3(BJ)": 5.73, "rev-vdW-DF2": 5.4, "RPBE": 4.29, "ωB97M-V": 5.81}, {"member": "2", "note": "[surface] + 2 H₂ → [vacancy] + AlH₂F + 2 HF. It starts from a rebuilt surface, 0.97 eV below the prepared one in r²SCAN+rVV10, in which the Al atom has moved 5.5 Å and has 3 F and 3 O as neighbours. Its own record lists a doubt.", "r²SCAN+rVV10": 7.92, "HSE06-D3(BJ)": 7.4, "rev-vdW-DF2": 7.17, "RPBE": 5.95, "ωB97M-V": 7.56}, {"member": "3", "note": "[surface] + 3 H₂ → [vacancy] + AlH₃ + 3 HF. It starts from a rebuilt surface, 0.97 eV below the prepared one in r²SCAN+rVV10, in which the Al atom has moved 5.5 Å and has 3 F and 3 O as neighbours. Its own record lists a doubt.", "r²SCAN+rVV10": 9.8, "HSE06-D3(BJ)": 9.1, "rev-vdW-DF2": 9.0, "RPBE": 7.66, "ωB97M-V": 9.35}], "agreement": {"margin": 0.03, "all methods but RPBE": {"on_each_member's_sign": {"agree": 3, "disagree": 0}, "on_each_pair's_order": {"agree": 3, "disagree": 0}}, "all methods": {"on_each_member's_sign": {"agree": 3, "disagree": 0}, "on_each_pair's_order": {"agree": 3, "disagree": 0}}, "HSE06-D3(BJ) against r²SCAN+rVV10": {"on_each_member's_sign": {"agree": 3, "disagree": 0}, "on_each_pair's_order": {"agree": 3, "disagree": 0}, "mean_difference": -0.523, "mean_absolute_difference_as_percent_of_the_mean_size": 6.6, "mean_absolute_difference_in_changes_between_members_as_percent_of_their_mean_size": 9.4}, "rev-vdW-DF2 against r²SCAN+rVV10": {"on_each_member's_sign": {"agree": 3, "disagree": 0}, "on_each_pair's_order": {"agree": 3, "disagree": 0}, "mean_difference": -0.743, "mean_absolute_difference_as_percent_of_the_mean_size": 9.4, "mean_absolute_difference_in_changes_between_members_as_percent_of_their_mean_size": 3.2}, "ωB97M-V against r²SCAN+rVV10": {"on_each_member's_sign": {"agree": 3, "disagree": 0}, "on_each_pair's_order": {"agree": 3, "disagree": 0}, "mean_difference": -0.36, "mean_absolute_difference_as_percent_of_the_mean_size": 4.5, "mean_absolute_difference_in_changes_between_members_as_percent_of_their_mean_size": 4.8}, "RPBE against r²SCAN+rVV10": {"on_each_member's_sign": {"agree": 3, "disagree": 0}, "on_each_pair's_order": {"agree": 3, "disagree": 0}, "mean_difference": -1.97, "mean_absolute_difference_as_percent_of_the_mean_size": 24.8, "mean_absolute_difference_in_changes_between_members_as_percent_of_their_mean_size": 9.4}}}, {"quantity": "the energy to take up the last ligand from another reagent, in eV", "methods_and_checks": ["A model of a step in thermal atomic layer etching. Materials and reagents are varied systematically, so this pair needn't be a known or workable etch. Each value is the energy of its equation's right side less the left, so a large positive one is a very unfavourable step. What isn't in square brackets is a gas. Each gas is the one written molecule, though some would condense or form dimers, as those of Al and Ga do strongly. Plane-wave PAW DFT, with no zero-point terms. Learned potentials proposed the structures, r²SCAN+rVV10 converged them, and any other method is a single point on those. RPBE has no dispersion term, so can put a state that dispersion binds, as it does a large adsorbed molecule, far too high. This sort missed our check against the temperatures at which chlorosilanes and TiCl₄ begin to etch fluoride powders, which tests only an order. Over 17 cases, the energy of an atom's whole removal from one flat face in r²SCAN+rVV10 put 28 of 38 like pairs (74%) in the measured order, where the mark was 75% and chance gives 50%. Those cases rest on seven slabs, and no other ligand or sort of surface was tested. With two or more ligands on the atom, one search alone can miss a far lower form. "], "members": [{"member": "1", "note": "[surface] + SiH₄ → [Al with 1 H] + SiH₃F. It starts from a rebuilt surface, 0.97 eV below the prepared one in r²SCAN+rVV10, in which the Al atom has moved 5.5 Å and has 3 F and 3 O as neighbours. With 1 H, 1 of the surface's own F has gone to a new site, and that state's energy includes this, on which the methods can differ much. By a learned potential, the surface with 1 H on its Al atom and 1 F fewer is metastable by about 0.2 eV. Its own record lists a doubt.", "r²SCAN+rVV10": 1.0, "HSE06-D3(BJ)": 0.86, "rev-vdW-DF2": 0.82, "RPBE": 0.57, "ωB97M-V": 0.94}, {"member": "2", "note": "[Al with 1 H] + SiH₄ → [Al with 2 H] + SiH₃F. It starts from a rebuilt surface, 0.97 eV below the prepared one in r²SCAN+rVV10, in which the Al atom has moved 5.5 Å and has 3 F and 3 O as neighbours. With 1 H, 1 of the surface's own F has gone to a new site, and that state's energy includes this, on which the methods can differ much. With 2 H, a ligand is mainly bonded to a neighbouring Al atom. By a learned potential, the surface with 2 H on its Al atom and 2 F fewer is metastable by about 0.6 eV. Its own record lists a doubt.", "r²SCAN+rVV10": 1.18, "HSE06-D3(BJ)": 1.17, "rev-vdW-DF2": 1.14, "RPBE": 1.23, "ωB97M-V": 1.2}, {"member": "3", "note": "One of its states wasn't found as a sound minimum, though it may have one."}], "agreement": {"margin": 0.03, "all methods but RPBE": {"on_each_member's_sign": {"agree": 2, "disagree": 0}, "on_each_pair's_order": {"agree": 1, "disagree": 0}}, "all methods": {"on_each_member's_sign": {"agree": 2, "disagree": 0}, "on_each_pair's_order": {"agree": 1, "disagree": 0}}, "HSE06-D3(BJ) against r²SCAN+rVV10": {"on_each_member's_sign": {"agree": 2, "disagree": 0}, "on_each_pair's_order": {"agree": 1, "disagree": 0}, "mean_difference": -0.075, "mean_absolute_difference_as_percent_of_the_mean_size": 6.9, "mean_absolute_difference_in_changes_between_members_as_percent_of_their_mean_size": 72.2}, "rev-vdW-DF2 against r²SCAN+rVV10": {"on_each_member's_sign": {"agree": 2, "disagree": 0}, "on_each_pair's_order": {"agree": 1, "disagree": 0}, "mean_difference": -0.11, "mean_absolute_difference_as_percent_of_the_mean_size": 10.1, "mean_absolute_difference_in_changes_between_members_as_percent_of_their_mean_size": 77.8}, "ωB97M-V against r²SCAN+rVV10": {"on_each_member's_sign": {"agree": 2, "disagree": 0}, "on_each_pair's_order": {"agree": 1, "disagree": 0}, "mean_difference": -0.02, "mean_absolute_difference_as_percent_of_the_mean_size": 3.7, "mean_absolute_difference_in_changes_between_members_as_percent_of_their_mean_size": 44.4}, "RPBE against r²SCAN+rVV10": {"on_each_member's_sign": {"agree": 2, "disagree": 0}, "on_each_pair's_order": {"agree": 1, "disagree": 0}, "mean_difference": -0.19, "mean_absolute_difference_as_percent_of_the_mean_size": 22.0, "mean_absolute_difference_in_changes_between_members_as_percent_of_their_mean_size": 266.7}}}, {"quantity": "the energy of the whole removal from this site by that reagent, in eV", "methods_and_checks": ["A model of a step in thermal atomic layer etching. Materials and reagents are varied systematically, so this pair needn't be a known or workable etch. Each value is the energy of its equation's right side less the left, so a large positive one is a very unfavourable step. What isn't in square brackets is a gas. Each gas is the one written molecule, though some would condense or form dimers, as those of Al and Ga do strongly. Plane-wave PAW DFT, with no zero-point terms. Learned potentials proposed the structures, r²SCAN+rVV10 converged them, and any other method is a single point on those. RPBE has no dispersion term, so can put a state that dispersion binds, as it does a large adsorbed molecule, far too high. This sort missed our check against the temperatures at which chlorosilanes and TiCl₄ begin to etch fluoride powders, which tests only an order. Over 17 cases, the energy of an atom's whole removal from one flat face in r²SCAN+rVV10 put 28 of 38 like pairs (74%) in the measured order, where the mark was 75% and chance gives 50%. Those cases rest on seven slabs, and no other ligand or sort of surface was tested. With two or more ligands on the atom, one search alone can miss a far lower form. "], "members": [{"member": "1", "note": "[surface] + SiH₄ → [vacancy] + AlHF₂ + SiH₃F. It starts from a rebuilt surface, 0.97 eV below the prepared one in r²SCAN+rVV10, in which the Al atom has moved 5.5 Å and has 3 F and 3 O as neighbours. Its own record lists a doubt.", "r²SCAN+rVV10": 4.92, "HSE06-D3(BJ)": 4.73, "rev-vdW-DF2": 4.3, "RPBE": 3.32, "ωB97M-V": 4.71}, {"member": "2", "note": "[surface] + 2 SiH₄ → [vacancy] + AlH₂F + 2 SiH₃F. It starts from a rebuilt surface, 0.97 eV below the prepared one in r²SCAN+rVV10, in which the Al atom has moved 5.5 Å and has 3 F and 3 O as neighbours. Its own record lists a doubt.", "r²SCAN+rVV10": 5.61, "HSE06-D3(BJ)": 5.4, "rev-vdW-DF2": 4.97, "RPBE": 4.0, "ωB97M-V": 5.36}, {"member": "3", "note": "[surface] + 3 SiH₄ → [vacancy] + AlH₃ + 3 SiH₃F. It starts from a rebuilt surface, 0.97 eV below the prepared one in r²SCAN+rVV10, in which the Al atom has moved 5.5 Å and has 3 F and 3 O as neighbours. Its own record lists a doubt.", "r²SCAN+rVV10": 6.33, "HSE06-D3(BJ)": 6.11, "rev-vdW-DF2": 5.69, "RPBE": 4.74, "ωB97M-V": 6.04}], "agreement": {"margin": 0.03, "all methods but RPBE": {"on_each_member's_sign": {"agree": 3, "disagree": 0}, "on_each_pair's_order": {"agree": 3, "disagree": 0}}, "all methods": {"on_each_member's_sign": {"agree": 3, "disagree": 0}, "on_each_pair's_order": {"agree": 3, "disagree": 0}}, "HSE06-D3(BJ) against r²SCAN+rVV10": {"on_each_member's_sign": {"agree": 3, "disagree": 0}, "on_each_pair's_order": {"agree": 3, "disagree": 0}, "mean_difference": -0.207, "mean_absolute_difference_as_percent_of_the_mean_size": 3.7, "mean_absolute_difference_in_changes_between_members_as_percent_of_their_mean_size": 2.1}, "rev-vdW-DF2 against r²SCAN+rVV10": {"on_each_member's_sign": {"agree": 3, "disagree": 0}, "on_each_pair's_order": {"agree": 3, "disagree": 0}, "mean_difference": -0.633, "mean_absolute_difference_as_percent_of_the_mean_size": 11.3, "mean_absolute_difference_in_changes_between_members_as_percent_of_their_mean_size": 1.4}, "ωB97M-V against r²SCAN+rVV10": {"on_each_member's_sign": {"agree": 3, "disagree": 0}, "on_each_pair's_order": {"agree": 3, "disagree": 0}, "mean_difference": -0.25, "mean_absolute_difference_as_percent_of_the_mean_size": 4.4, "mean_absolute_difference_in_changes_between_members_as_percent_of_their_mean_size": 5.7}, "RPBE against r²SCAN+rVV10": {"on_each_member's_sign": {"agree": 3, "disagree": 0}, "on_each_pair's_order": {"agree": 3, "disagree": 0}, "mean_difference": -1.6, "mean_absolute_difference_as_percent_of_the_mean_size": 28.5, "mean_absolute_difference_in_changes_between_members_as_percent_of_their_mean_size": 1.4}}}]}